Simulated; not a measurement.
{"material": "amorphous SiO₂/largely crystalline HfO₂ with an oxide layer of 75% Be and 25% In", "family": "dipole layers between amorphous silica and largely crystalline hafnia", "design": {"dopant": "In", "codopant": "Be", "share": 75}, "added_cations_1e14_per_cm2": {"Be": 5.44, "In": 1.81}, "method": "Learned potentials made this structure. NEP89 quenched the two films, and PET-MAD relaxed them, and then, with every mass set to 25 u, melted the middle of the stack at 5000 K, held it at 3200 K for 4.5 ps, cooled it to 1400 K in 9 ps and then to 100 K, and relaxed it. r²SCAN at 500 eV (PAW, Γ point, dipole correction) then relaxed it for up to 12 steps, towards 0.12 eV/Å. Atoms tagged 0 stayed where the potentials put them, and those tagged 2 moved as one body. The undoped stacks' and crystalline oxides' values were calculated beforehand in the DFT code, with the same PAW files. A threshold shift is the vacuum step of a blank, which is the same stack with a layer of HfO₂, less this stack's.", "check_against_measurements": "This method missed its check: for six elements, differences between mean shifts were 0.32 V off, where 0.25 was allowed and predicting no change gives 0.44. That supports a large change's direction, and not its size. The other quantities are unchecked. No measured shift was compared for Be. No measured shift was compared for In.", "limits": "There is no silicon channel, gate metal or fixed charge, and the layer was put at the interface by hand. The potentials have no explicit long-range electrostatics. PET-MAD's energies favour large dipoles more than r²SCAN's do, so it probably exaggerates differences between layers. The slab's free faces can set its gap. The melt's height is fixed by an assumed volume for each oxide, which the added thickness mostly repeats.", "note": "This is one small glass. Its step scatters from glass to glass by 0.6 to 1.2 V, depending on the layer, so only the mean of many is a prediction. A state's shares are as the DFT code divides it among the atoms, and another division would give other shares.", "zero_of_the_shifts": "The blank only adds HfO₂ to HfO₂, which should shift nothing, yet its vacuum step lies 0.26 ± 0.05 V from that of the stack with no layer, for an unknown cause. So the zero of these shifts is unsure by about that much, and those from the blank were mostly more negative than the measured ones.", "threshold_shift_of_all_cells_V": {"mean": 0.143, "standard_error": 0.076, "cells": 128, "mean_from_the_stack_with_no_layer": 0.407}, "r2SCAN": {"vacuum_step_hafnia_less_silica_eV": -1.034, "slab_gap_eV": 3.955, "highest_filled_state_shares": {"Si": 0.0, "O": 0.95, "Hf": 0.05, "Be": 0.0, "In": 0.0}, "lowest_empty_state_shares": {"Si": 0.03, "O": 0.55, "Hf": 0.07, "Be": 0.03, "In": 0.32}, "threshold_shift_V": -0.37, "largest_force_left_eV_per_angstrom": 0.09, "dopants": {"Be": {"effective_coordination_number": 3.12, "oxygen_bond_angstrom": 1.577, "share_of_its_oxygens_on_Si": 0.4, "share_of_its_oxygens_on_Hf": 0.67}, "In": {"effective_coordination_number": 3.72, "oxygen_bond_angstrom": 2.045, "share_of_its_oxygens_on_Si": 0.29, "share_of_its_oxygens_on_Hf": 0.57}}, "Si_O_Si_bridges": 44, "oxygens_on_one_Si": 8, "O_O_bonds": 0}, "structure_from_the_learned_potentials": {"cell_angstrom": [10.5, 10.5, 28.0], "elements": "Si O Si O O Si Si O Si O O O O Si O Si O O O O Si O Si O O Si Si Si O O O O Si O O Si O O O Si O O O Si O Si O O O O O O O Si Si O O O O O O O Si Si Si O Si O O Si O O O Hf O O O Hf Hf O Hf O O O O O O O O O O Hf O O O Hf O O O Hf O O O O O Hf O O O Hf O Hf O Hf Hf O Hf O O O O O Hf Hf O Hf Hf O O O Hf O Hf Hf O O Hf O O O Hf O Hf Hf Be O O In In O Be O O O Be O Be Be O O Be", "tags": "00001100011011111111101000011110101011010100110101001100111000000000110012211121221212212221111111212211222122122122121112221111221221122122211111111111111111111", "positions_angstrom": [[4.75, 7.036, 8.635], [2.42, 5.132, 5.89], [0.911, 1.338, 6.154], [9.968, 1.146, 5.386], [7.892, 9.326, 10.859], [7.281, 5.583, 9.31], [4.015, 5.354, 6.267], [6.361, 6.863, 8.846], [9.177, 10.267, 5.818], [10.146, 8.141, 9.81], [5.743, 0.418, 11.83], [8.077, 5.046, 7.988], [1.978, 4.047, 12.425], [4.309, 0.775, 11.055], [6.35, 4.701, 10.296], [9.396, 8.694, 11.129], [3.138, 4.428, 10.176], [2.741, 3.687, 14.992], [4.536, 0.909, 9.458], [2.079, 8.78, 9.462], [1.764, 4.708, 9.359], [4.184, 5.686, 7.876], [3.042, 8.471, 10.734], [8.884, 2.545, 8.1], [4.571, 6.675, 5.479], [6.017, 2.934, 6.242], [1.333, 4.062, 6.483], [7.23, 0.303, 11.13], [2.413, 7.579, 11.903], [9.106, 7.462, 12.236], [3.418, 9.964, 11.304], [9.097, 10.41, 7.458], [0.495, 3.764, 11.803], [2.568, 8.235, 5.498], [3.761, 2.206, 11.608], [8.727, 3.839, 7.127], [10.218, 9.889, 11.934], [7.072, 1.054, 9.7], [7.56, 3.459, 6.038], [1.165, 3.492, 15.361], [10.188, 4.301, 6.49], [8.315, 1.179, 11.972], [1.618, 2.688, 5.648], [0.97, 7.788, 8.851], [1.432, 6.259, 9.05], [9.853, 0.929, 11.48], [4.386, 8.223, 7.575], [0.215, 2.177, 11.976], [6.209, 0.022, 7.494], [9.87, 0.803, 9.88], [0.701, 8.116, 7.316], [10.209, 9.089, 5.298], [0.537, 4.092, 10.224], [3.414, 3.8, 11.648], [6.171, 10.5, 5.864], [0.667, 1.459, 7.754], [8.587, 5.951, 10.245], [4.562, 4.739, 12.373], [4.236, 7.54, 10.085], [5.818, 1.536, 5.403], [7.659, 10.104, 5.288], [1.819, 3.884, 8.005], [4.148, 8.184, 5.952], [5.887, 1.155, 8.604], [1.2, 8.951, 6.012], [4.926, 4.071, 5.85], [9.696, 1.158, 8.344], [5.078, 9.391, 5.363], [9.858, 4.79, 12.392], [8.766, 5.863, 11.828], [1.77, 10.483, 6.024], [5.759, 2.565, 7.813], [5.505, 7.438, 13.088], [4.302, 2.492, 22.287], [0.302, 9.495, 20.699], [6.734, 3.967, 19.096], [1.671, 4.129, 19.126], [5.296, 9.728, 18.48], [6.968, 7.741, 21.184], [3.961, 9.744, 14.512], [4.305, 5.99, 22.286], [3.159, 0.742, 22.709], [10.053, 7.322, 17.657], [5.601, 7.74, 22.657], [1.344, 3.064, 16.946], [0.304, 5.994, 20.699], [5.552, 9.494, 20.701], [8.644, 9.5, 15.782], [0.349, 4.241, 22.654], [8.078, 2.491, 20.896], [8.081, 5.992, 20.894], [4.638, 3.468, 15.658], [6.731, 8.152, 18.365], [1.088, 0.782, 19.006], [1.259, 9.561, 16.72], [5.544, 6.749, 17.006], [6.028, 10.421, 16.548], [4.15, 0.802, 18.603], [8.408, 4.242, 22.707], [8.325, 7.879, 16.935], [5.55, 2.493, 20.7], [3.16, 7.742, 22.708], [9.003, 9.713, 18.16], [1.561, 7.778, 19.131], [0.299, 2.49, 20.696], [9.554, 2.49, 22.284], [3.158, 4.242, 22.712], [2.62, 6.938, 14.943], [5.6, 4.241, 22.656], [9.557, 9.491, 22.287], [6.764, 0.766, 18.93], [9.553, 5.99, 22.284], [0.352, 0.743, 22.656], [7.948, 4.062, 17.48], [1.717, 4.242, 21.183], [2.83, 9.493, 20.897], [5.621, 0.138, 14.555], [5.553, 5.991, 20.699], [7.289, 9.639, 13.671], [8.64, 4.029, 15.503], [9.717, 4.519, 18.392], [8.411, 0.744, 22.711], [4.304, 9.492, 22.286], [6.967, 0.742, 21.186], [6.431, 7.825, 15.663], [0.46, 9.397, 18.455], [7.259, 7.566, 13.829], [9.03, 2.151, 17.699], [2.828, 2.493, 20.898], [2.831, 5.991, 20.897], [5.322, 2.435, 18.639], [5.6, 0.743, 22.658], [1.717, 0.741, 21.182], [0.682, 5.999, 18.593], [8.234, 1.303, 15.082], [8.079, 9.492, 20.903], [1.719, 7.742, 21.183], [6.345, 2.729, 16.873], [8.41, 7.739, 22.71], [0.351, 7.743, 22.655], [6.966, 4.242, 21.183], [4.218, 8.279, 17.457], [7.941, 0.573, 17.09], [0.267, 2.592, 18.597], [9.45, 5.336, 15.168], [7.342, 5.643, 12.593], [2.144, 5.632, 17.218], [3.677, 6.662, 13.21], [2.858, 8.785, 15.89], [0.122, 2.533, 14.654], [9.119, 2.611, 15.001], [5.163, 2.013, 14.425], [0.556, 5.067, 15.255], [8.758, 6.731, 15.064], [6.066, 5.05, 11.752], [5.133, 5.356, 15.649], [1.827, 5.898, 15.726], [2.466, 4.106, 17.71], [7.397, 5.97, 17.308], [3.936, 3.534, 17.605], [8.375, 10.349, 14.558]]}, "structure_after_r2SCAN": {"cell_angstrom": [10.5, 10.5, 28.0], "elements": "Si O Si O O Si Si O Si O O O O Si O Si O O O O Si O Si O O Si Si Si O O O O Si O O Si O O O Si O O O Si O Si O O O O O O O Si Si O O O O O O O Si Si Si O Si O O Si O O O Hf O O O Hf Hf O Hf O O O O O O O O O O Hf O O O Hf O O O Hf O O O O O Hf O O O Hf O Hf O Hf Hf O Hf O O O O O Hf Hf O Hf Hf O O O Hf O Hf Hf O O Hf O O O Hf O Hf Hf Be O O In In O Be O O O Be O Be Be O O Be", "tags": "00001100011011111111101000011110101011010100110101001100111000000000110012211121221212212221111111212211222122122122121112221111221221122122211111111111111111111", "positions_angstrom": [[4.75, 7.036, 8.635], [2.42, 5.132, 5.89], [0.911, 1.338, 6.154], [9.968, 1.146, 5.386], [7.907, 9.293, 10.837], [7.278, 5.576, 9.309], [4.015, 5.354, 6.267], [6.361, 6.863, 8.846], [9.177, 10.267, 5.818], [10.141, 8.105, 9.803], [5.768, 0.342, 11.79], [8.077, 5.046, 7.988], [2.014, 3.992, 12.434], [4.331, 0.724, 11.054], [6.345, 4.691, 10.283], [9.395, 8.65, 11.13], [3.153, 4.403, 10.177], [2.786, 3.258, 15.038], [4.544, 0.869, 9.453], [2.072, 8.768, 9.491], [1.782, 4.703, 9.362], [4.184, 5.686, 7.876], [3.042, 8.437, 10.757], [8.884, 2.545, 8.1], [4.571, 6.675, 5.479], [6.017, 2.934, 6.242], [1.333, 4.062, 6.483], [7.246, 0.271, 11.098], [2.438, 7.529, 11.928], [9.122, 7.401, 12.23], [3.431, 9.924, 11.326], [9.097, 10.41, 7.458], [0.535, 3.72, 11.801], [2.568, 8.235, 5.498], [3.784, 2.158, 11.598], [8.727, 3.839, 7.127], [10.23, 9.845, 11.918], [7.09, 1.053, 9.682], [7.56, 3.459, 6.038], [1.213, 3.105, 15.421], [10.188, 4.301, 6.49], [8.323, 1.127, 11.968], [1.618, 2.688, 5.648], [0.97, 7.788, 8.851], [1.443, 6.254, 9.051], [9.865, 0.89, 11.485], [4.386, 8.223, 7.575], [0.228, 2.141, 11.984], [6.209, 0.022, 7.494], [9.882, 0.8, 9.879], [0.701, 8.116, 7.316], [10.209, 9.089, 5.298], [0.568, 4.064, 10.228], [3.444, 3.751, 11.64], [6.171, 10.5, 5.864], [0.667, 1.459, 7.754], [8.597, 5.904, 10.244], [4.592, 4.672, 12.364], [4.231, 7.521, 10.084], [5.818, 1.536, 5.403], [7.659, 10.104, 5.288], [1.819, 3.884, 8.005], [4.148, 8.184, 5.952], [5.887, 1.155, 8.604], [1.2, 8.951, 6.012], [4.926, 4.071, 5.85], [9.696, 1.158, 8.344], [5.078, 9.391, 5.363], [9.908, 4.748, 12.392], [8.803, 5.8, 11.821], [1.77, 10.483, 6.024], [5.759, 2.565, 7.813], [5.565, 7.248, 13.151], [4.363, 2.104, 22.384], [0.363, 9.107, 20.795], [6.794, 3.585, 19.193], [1.743, 3.746, 19.208], [5.348, 9.346, 18.592], [7.029, 7.354, 21.281], [3.998, 9.327, 14.595], [4.366, 5.602, 22.382], [3.22, 0.354, 22.805], [10.101, 6.9, 17.722], [5.662, 7.352, 22.753], [1.376, 2.703, 17.019], [0.365, 5.606, 20.795], [5.613, 9.106, 20.797], [8.672, 9.117, 15.832], [0.41, 3.853, 22.75], [8.139, 2.104, 20.992], [8.141, 5.604, 20.99], [4.673, 3.112, 15.748], [6.776, 7.773, 18.437], [1.14, 0.392, 19.1], [1.269, 9.207, 16.824], [5.593, 6.395, 17.074], [6.07, 10.064, 16.648], [4.214, 0.42, 18.721], [8.469, 3.854, 22.803], [8.385, 7.504, 17.009], [5.61, 2.105, 20.796], [3.221, 7.355, 22.804], [9.049, 9.305, 18.231], [1.606, 7.391, 19.22], [0.36, 2.103, 20.792], [9.615, 2.103, 22.38], [3.219, 3.854, 22.808], [2.609, 6.627, 14.993], [5.661, 3.853, 22.752], [9.618, 9.103, 22.383], [6.826, 0.385, 19.017], [9.614, 5.603, 22.38], [0.413, 0.355, 22.752], [8.009, 3.695, 17.583], [1.778, 3.854, 21.279], [2.891, 9.105, 20.993], [5.642, -0.229, 14.675], [5.614, 5.603, 20.796], [7.318, 9.397, 13.733], [8.712, 3.673, 15.608], [9.77, 4.127, 18.521], [8.472, 0.356, 22.807], [4.365, 9.104, 22.382], [7.028, 0.354, 21.282], [6.483, 7.474, 15.742], [0.501, 9.012, 18.567], [7.32, 7.322, 13.913], [9.093, 1.765, 17.802], [2.888, 2.105, 20.994], [2.892, 5.603, 20.993], [5.381, 2.059, 18.73], [5.661, 0.356, 22.754], [1.778, 0.353, 21.278], [0.742, 5.61, 18.679], [8.288, 0.962, 15.21], [8.14, 9.104, 20.999], [1.78, 7.354, 21.279], [6.396, 2.375, 16.967], [8.471, 7.351, 22.807], [0.412, 7.355, 22.751], [7.027, 3.854, 21.279], [4.263, 7.914, 17.548], [7.998, 0.198, 17.193], [0.333, 2.207, 18.687], [9.499, 4.98, 15.218], [7.395, 5.516, 12.586], [2.192, 5.247, 17.266], [3.685, 6.598, 13.249], [2.878, 8.443, 16.012], [0.165, 2.139, 14.728], [9.176, 2.254, 15.102], [5.182, 1.634, 14.536], [0.611, 4.686, 15.294], [8.808, 6.375, 15.097], [6.08, 4.996, 11.755], [5.134, 5.008, 15.735], [1.862, 5.546, 15.774], [2.502, 3.723, 17.776], [7.437, 5.593, 17.377], [3.97, 3.135, 17.68], [8.399, 10.033, 14.657]]}, "run_times": ["melt and quench of 2 cells with the learned potential PET-MAD, 64 runs (161 atoms): 4,097 to 6,039 s each on 4 vCPUs (AMD EPYC).", "r²SCAN relaxation, 128 runs (161 atoms): 120 to 942 s each on 16 vCPUs (AMD EPYC, Intel Xeon).", "HSE06 single point, 4 runs (161 atoms): 430 to 622 s each on 16 vCPUs (AMD EPYC)."]}